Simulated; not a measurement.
{"formula": "Co3Al2Si3O12", "space_group": "Ia-3d", "property": "band gap and magnetic moments under pressure", "method": {"name": "r²SCAN+U (U = 2.3 eV on Co), from cells of slightly less and more volume with the shape and atoms relaxed, at 0 K", "program": "dft", "known_error": "In our tests of r²SCAN on nine mostly stiff crystals without moments, the gap's dE/d ln V was on average 1.0 eV from the measured one and its dE/dP 7 meV per GPa, though a soft crystal's error per GPa can be many times that, and those tests say nothing of a magnet's slopes."}, "notes": ["The remaining notes are on the crystal's structure and ground state.", "In our tests on oxides, the gap in r²SCAN with a U missed measured ones by 0.5 eV on average, and was about as often too wide as too narrow.", "r²SCAN+U can choose the wrong magnetic order, or give one to a crystal that really has none."], "values": {"gap_slope_with_pressure_meV_per_GPa": 7.0, "gap_slope_with_log_volume_eV": -1.32, "least_direct_gap_slope_with_log_volume_eV": -1.32, "log_moment_slope_with_log_volume": 0.0, "hydrostatic_bulk_modulus_GPa": 188}, "structure": {"cell": {"a": 11.456}, "sites": [["Co", "24c", 0.125, 0, 0.25], ["Al", "16a", 0, 0, 0], ["Si", "24d", 0.375, 0, 0.25], ["O", "96h", 0.0339, 0.0514, 0.6528]], "relaxed_in": "r²SCAN+U (U = 2.3 eV on Co)", "starting_structure": "a measured one from the Crystallography Open Database"}, "ground_state": {"method": "r²SCAN+U", "program": "dft", "energy_above_hull_meV_per_atom": 13, "band_gap_eV": 3.85, "magnetic_order": "antiferromagnetic"}, "notes_on_the_results": {"notes": ["With 2% less and more volume (steps of 0.02 in ln V), and the shape and atoms relaxed, in the same magnetic order, the pressure changes by +3.93 and −3.59 GPa, which is a bulk modulus of 188 GPa.", "The r²SCAN+U gap changes by +25 meV when squeezed and by −28 meV when stretched, so dE/d ln V is −1.32 eV and dE/dP is 7.0 meV per GPa.", "The gap stays direct, so the least direct gap has nearly the same slope.", "The integral of the spin density's size, which is 0.45 μB per atom, changes by +0.01% when squeezed and by −0.01% when stretched, so d ln m/d ln V is 0.00."]}, "run_times": {"this_property": ["r²SCAN+U relaxation in a fixed cell, 3 runs (80 atoms, 4×4×4 k-mesh, spin-polarised): from 93 s (2 steps) to 4.2 min (4 steps) on 16 vCPUs (Intel Xeon), summing to 7.8 min.", "r²SCAN+U single point with band energies, 3 runs (80 atoms, 4×4×4 k-mesh, bands at 17 k-points, spin-polarised): 1.8 to 2.8 min each on 16 vCPUs (Intel Xeon), summing to 6.5 min.", "Together these used 3.8 vCPU-hours."]}}